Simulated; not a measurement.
{"formula": "NdPdSb", "space_group": "P6_3/mmc", "property": "electron–phonon coupling and superconductivity", "method": {"name": "An attempt at harmonic phonons and their coupling to the electrons by linear response in r²SCAN, without spin–orbit coupling", "program": "our DFT code", "known_error": "In our tests, several metals that have been made had an imaginary phonon in PBEsol, and of the 48 that didn't, three had one in r²SCAN."}, "notes": ["The remaining notes are on the crystal's structure and ground state.", "A real form can lie above another if it is made at high pressure or temperature. DFT can also misrank two forms, as r²SCAN puts rutile above anatase, and hcp Co above bcc.", "Nd is calculated as trivalent, with its 4f electrons held in the core, so their moment and levels are left out. Its PAW file is pslibrary's, regenerated with an added f projector that was set by agreement with VASP.", "The ground state's values with spin–orbit coupling are our DFT code's without it, plus the changes that VASP finds in r²SCAN, since our DFT code can't add it with our PAW files that hold 4f electrons in the core."], "structure": {"cell": {"a": 4.584, "c": 8.05}, "sites": [["Nd", "2a", 0, 0, 0], ["Pd", "2c", "1/3", "2/3", 0.25], ["Sb", "2d", "1/3", "2/3", 0.75]], "relaxed_in": "r²SCAN", "starting_structure": "a calculated one from the Materials Project"}, "values": {"electron_phonon_coupling_lambda": null, "superconducting_temperature_without_4f_moments_K": null}, "ground_state": {"method": "r²SCAN", "program": "our DFT code", "energy_above_hull_meV_per_atom": 37, "magnetic_order_without_4f_moments": "none"}, "notes_on_the_results": {"notes": ["No value is given. In r²SCAN it has an imaginary harmonic phonon, of 6.0i meV at Γ. The crystal may distort, or be held by its atoms' own motion, or the functional may be wrong. In that phonon, Pd has 67% of the atoms' mean square displacement and Sb 31%. That displacement is 100% along c. Of the mean square motion between Pd and its nearest neighbours (Sb), nearly all is across the bonds.", "The remaining notes are on the crystal's structure and ground state.", "The crystal lies 37 meV per atom above another structure of this formula, one built by analogy with a form of YPdSb, in space group F-43m."]}, "run_times": {"this_property": ["Our DFT code, r²SCAN single point, 2 runs (6 atoms): 12 s (75 k-points) and 21 s (726 k-points) on 4 vCPUs (Intel Xeon).", "Our DFT code, r²SCAN relaxation (6 atoms, 320 k-points, 2 steps): 20 s on 4 vCPUs (Intel Xeon).", "Our DFT code, r²SCAN DFPT electron–phonon coupling with its ground state, Boltzmann resistivity and Eliashberg equations, stopped early after an imaginary phonon (6 atoms, 144 k-points, 18-point q-mesh): 3.1 min on 16 vCPUs (Intel Xeon).", "Together these used 53 vCPU-minutes."]}}